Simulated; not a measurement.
{"formula": "RbFe2AuI8", "space_group": "C2/m", "property": "electric field gradients and quadrupole couplings", "method": {"name": "r²SCAN+U+rVV10 (U = 2.5 eV on Fe)", "program": "dft", "known_error": "These runs use the DFT code's usual PAW data, as the ground state did."}, "notes": ["The gradients are for atoms at rest. Vzz is the tensor's principal value of largest size. A coupling is the size of eQVzz/h, for the isotope's tabulated quadrupole moment Q (Stone, IAEA, INDC(NDS)-0833, 2021). A site's number counts its element's sites in the structure's order.", "Spin–orbit coupling is left out, which can move the gradients at and beside Au and I. In our tests it moved some heavy elements' by next to nothing, and Bi's in Bi₂Se₃ by over half.", "The gradients are those of the magnetic state, whose order, uneven filling of the orbitals or slight distortion can give a site a gradient or an asymmetry that the structure's symmetry forbids. Where it makes a site's atoms differ, the largest is given. An NQR line leaves out the hyperfine field of that order, which would split it.", "The remaining notes are on the crystal's structure and ground state.", "In our tests on five chlorides and bromides, the gap in r²SCAN with a U was up to 1.5 eV too narrow.", "r²SCAN+U+rVV10 can choose the wrong magnetic order, or give one to a crystal that really has none."], "caution": "The crystal's structure or ground state is in some doubt; see the notes after the results.", "values": {"sites": {"Rb": {"Vzz_1e21_V_per_m2": -2.92, "asymmetry": 0.2, "isotope": "87Rb", "quadrupole_coupling_size_MHz": 9.41, "highest_NQR_line_MHz": 4.73}, "Fe": {"Vzz_1e21_V_per_m2": 6.42, "asymmetry": 0.11}, "Au": {"Vzz_1e21_V_per_m2": -12.4, "asymmetry": 0.6, "Vzz_axis": "along a (towards a neighbouring I)", "isotope": "197Au", "quadrupole_coupling_size_MHz": 164, "highest_NQR_line_MHz": 86.8}, "I1": {"Vzz_1e21_V_per_m2": 47.9, "asymmetry": 0.7, "isotope": "127I", "quadrupole_coupling_size_MHz": 796, "highest_NQR_line_MHz": 221}, "I2": {"Vzz_1e21_V_per_m2": 31.8, "asymmetry": 0.1, "isotope": "127I", "quadrupole_coupling_size_MHz": 529, "highest_NQR_line_MHz": 158}, "I3": {"Vzz_1e21_V_per_m2": 43.5, "asymmetry": 0.3, "isotope": "127I", "quadrupole_coupling_size_MHz": 723, "highest_NQR_line_MHz": 213}}}, "structure": {"cell": {"a": 11.242, "b": 8.381, "c": 10.473, "beta": 99.52}, "sites": [["Rb", "2a", 0, 0, 0], ["Fe", "4i", 0.3879, 0, 0.7247], ["Au", "2c", 0, 0, 0.5], ["I", "4i", 0.2394, 0, 0.5005], ["I", "4i", 0.3113, 0, 0.941], ["I", "8j", 0.0278, 0.2581, 0.7141]], "relaxed_in": "r²SCAN+U+rVV10 (U = 2.5 eV on Fe)", "starting_structure": "a calculated one from the Alexandria database"}, "ground_state": {"method": "r²SCAN+U+rVV10", "program": "dft", "energy_above_hull_meV_per_atom": 122, "magnetic_order": "antiferromagnetic"}, "notes_on_the_results": {"notes": ["By Löwdin's projections in the DFT code, Au's d orbitals hold 9.72 electrons, and dxy + dx²−y² − (dxz + dyz)/2 − dz² is +0.14, with z along the axis of Vzz. These counts move charge from anions to cations, so they compare only between sites with like neighbours, and to about 0.03 electron. A positive imbalance makes Vzz more positive, but uneven p orbitals, which aren't counted, often outweigh it.", "The gradient at Au is less sure than the known error says. Those of linear gold(I) were 11 to 38% too small, and those of square-planar gold(III) up to 1.9 mm/s off, most of all where the measured one is near zero.", "The remaining notes are on the crystal's structure and ground state.", "The electrons with a U may settle in several states, and this is the lowest that a search found in this cell."]}, "run_times": {"this_property": ["r²SCAN+U+rVV10 single point with electric field gradients (12 atoms, 96 k-points, spin-polarised): 76 s on 16 vCPUs (Intel Xeon).", "r²SCAN+U+rVV10 single point (12 atoms, 96 k-points, spin-polarised): 2.6 min on 16 vCPUs (Intel Xeon).", "Together these used 61 vCPU-minutes."]}}